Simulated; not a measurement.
{"formula": "RbMgPO4", "space_group": "Pnma", "property": "large polarons", "method": {"name": "r²SCAN, by Fröhlich's model and Feynman's solution of it, from the band masses, the Born charges and the vibrations at Γ", "program": "dft", "known_error": "In our tests on six simple semiconductors and halides, the electrons' coupling lay within 20% of the value that follows from measurements in five (listed by Devreese, arXiv:cond-mat/0004497) and was half of it in CuCl (whose measured phonon we took from memory), and holes, edges of d or f bands and compounds of Pb, Bi or Po weren't tested."}, "notes": ["Masses are in electron masses, at the polar phonons' energy from each band edge, and α is the Fröhlich coupling. The model leaves out short-range forces, which can trap a carrier whatever its α.", "Here k is in the reciprocal vectors of the cell that is given.", "The remaining notes are on the crystal's structure and ground state.", "A real form can lie above another if it is made at high pressure or temperature. DFT can also misrank two forms, as r²SCAN puts rutile above anatase, and hcp Co above bcc.", "The gap in r²SCAN is typically 20 to 30% too narrow, by our tests."], "caution": "Some of these results are doubtful; see the notes after them.", "values": {"electron_frohlich_coupling": null, "electron_polaron_binding_meV": null, "electron_polaron_mass_m_e": null, "hole_frohlich_coupling": null, "hole_polaron_binding_meV": null, "hole_polaron_mass_m_e": null, "mean_longitudinal_polar_phonon_meV": null}, "structure": {"cell": {"a": 8.652, "b": 5.536, "c": 9.628}, "sites": [["Rb", "4c", 0.0269, 0.25, 0.1825], ["Mg", "4c", 0.33, 0.25, 0.8971], ["P", "4c", 0.2232, 0.25, 0.56], ["O", "4c", 0.0487, 0.25, 0.5812], ["O", "4c", 0.3091, 0.25, 0.6992], ["O", "8d", 0.2262, 0.5247, -0.023]], "relaxed_in": "r²SCAN", "starting_structure": "a calculated one from the Materials Project"}, "ground_state": {"method": "r²SCAN", "program": "dft", "energy_above_hull_meV_per_atom": 13, "magnetic_order": "none"}, "notes_on_the_results": {"notes": ["A vibration at Γ is imaginary, at 41i cm⁻¹, so the crystal would distort. That vibration's kinetic energy is 88% O and 11% Rb.", "ε∞ is 2.24. What follows is for the undistorted crystal, and leaves out any vibration that stays imaginary with the long wave's own field. By the others, 1/ε∞ − 1/ε₀, as a mean over directions, is 0.305. The longitudinal polar modes that screen most lie between 11 and 142 meV. One mean stands for them only roughly. Of all this, only ε∞ counts as a value.", "Electrons, at Γ: the conductivity mass is 0.51, and α uses ⟨√m⟩² = 0.51. Summed over the polar modes, α is 4.93, and with a mean phonon of 34 meV the length √(ħ/2mω) is 14.9 Å. The polaron is bound by 180 meV, and its mass is 1.9. None of these numbers for the electrons counts as a value, since the crystal would distort.", "Holes, at Γ: the conductivity mass is 2.5, and α uses ⟨√m⟩² = 3.0, over 2 bands. Summed over the polar modes, α is 11.58, and with a mean phonon of 34 meV the length √(ħ/2mω) is 6.1 Å. The polaron is bound by 589 meV, and its mass is 2500. With the band's anisotropy, the coupling is taken to add to the polaron's mass as α = 15.81 would in a round band. The bands' mixing, which is left out, would make the polaron heavier. By direction and band, the masses run from about 1.4 to 15 or more, so one mass stands for them only roughly. The polaron's binding and mass are unsure, since so strongly coupled a carrier may well trap itself and hop, which a large polaron's model doesn't describe. Another valley at the zone-boundary point k = (0, 0.5, 0.5), 0.09 eV further from the gap, is left out. None of these numbers for the holes counts as a value, since the crystal would distort.", "The remaining notes are on the crystal's structure and ground state.", "The crystal's relaxation moved far from the starting structure.", "The crystal lies 13 meV per atom above another structure of this formula, one from the Materials Project in space group Pna2_1."]}, "run_times": {"this_property": ["r²SCAN DFPT Γ-point phonons, permittivity and Born charges with their ground state (28 atoms, 24 k-points, further k-points of its own for the field's response): 48 s on 16 vCPUs (AMD EPYC).", "r²SCAN single point with band energies (28 atoms, 24 k-points, bands at 56 k-points): 8 s on 16 vCPUs (AMD EPYC).", "r²SCAN single point with band energies, 3 runs (28 atoms, 24 k-points, bands at 11 k-points): 19 to 20 s each on 4 vCPUs (Intel Xeon), summing to 59 s.", "Together these used 19 vCPU-minutes."]}}